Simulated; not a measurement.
{"formula": "Y2NiPdC", "space_group": "P4/mmm", "property": "electric field gradients and quadrupole couplings", "method": {"name": "r²SCAN", "program": "our DFT code", "known_error": "In our tests on 74 crystals, 83 quadrupole couplings of various elements lay typically 10% from the measured ones, and within 25% four times in five, though small ones can be far off."}, "notes": ["The gradients are for atoms at rest. Vzz is the tensor's principal value of largest size. A coupling is the size of eQVzz/h, for the isotope's tabulated quadrupole moment Q (Stone, IAEA, INDC(NDS)-0833, 2021).", "The gradient at Ni is less sure than the known error says. In our repeats of gradients over 0.3 × 10²¹ V/m² that passed our other checks, our DFT code's and VASP's sizes differed by over a quarter at 17 of 48 sites of Ni and 12 of 44 of Ir, against 4% of all others."], "caution": "Some of these results are doubtful; see the notes after them.", "structure": {"cell": {"a": 4.963, "c": 3.605}, "sites": [["Y", "2e", 0, 0.5, 0.5], ["Ni", "1a", 0, 0, 0], ["Pd", "1c", 0.5, 0.5, 0], ["C", "1b", 0, 0, 0.5]], "relaxed_in": "r²SCAN", "starting_structure": "a calculated one from the Alexandria database"}, "values": {"sites": {"Y": {"Vzz_1e21_V_per_m2": -15.9, "asymmetry": 0.01}, "Ni": {"Vzz_1e21_V_per_m2": -6.13, "asymmetry": 0.0, "Vzz_axis": "along c (towards a neighbouring C)", "isotope": "61Ni", "quadrupole_coupling_size_MHz": 24.0, "highest_NQR_line_MHz": 12.0}, "Pd": {"Vzz_1e21_V_per_m2": null}, "C": {"Vzz_1e21_V_per_m2": -2.23, "asymmetry": 0.0}}}, "ground_state": {"method": "r²SCAN", "program": "our DFT code", "energy_above_hull_meV_per_atom": 46, "magnetic_order": "none"}, "notes_on_the_results": {"notes": ["In 10²¹ V/m², Vzz comes out as −0.07 (asymmetry 0.00) at Pd. That isn't given as a value, since it changes much with the k-points.", "By Löwdin's projections, Ni's d orbitals hold 8.67 electrons, and dxy + dx²−y² − (dxz + dyz)/2 − dz² is +0.46, with z along the axis of Vzz. These counts move charge from anions to cations, so they compare only between sites with like neighbours, and to about 0.03 electron. A positive imbalance makes Vzz more positive, but uneven p orbitals, which aren't counted, often outweigh it.", "At Y and C, a coarser mesh of k-points may change the gradient by up to a quarter, or by 0.04 × 10²¹ V/m² where it is small."]}, "run_times": {"this_property": ["Our DFT code, r²SCAN single point with electric field gradients, 2 runs (5 atoms): 19 s (1,944 k-points) and 31 s (4,320 k-points) on 4 vCPUs (AMD EPYC).", "Our DFT code, r²SCAN single point (5 atoms, 980 k-points): 17 s on 4 vCPUs (AMD EPYC).", "Together these used 4.5 vCPU-minutes."]}}